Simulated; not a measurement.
{"formula": "ZrRhCuAl", "space_group": "F-43m", "property": "relaxed structure and formation energy", "method": {"name": "r²SCAN", "program": "dft", "known_error": "On alloys and other crystals with few anions or none in our tests, it missed measured formation enthalpies by 0.05 eV per atom and volumes by 1.5% on average. Its competing phases and elements may have used any of our builds. Put on one zero, their energies agreed within 0.13 meV per atom in nine of ten, but about one magnetic run in fifty ended in another state."}, "notes": ["A learned potential took the relaxation's first steps, and DFT finished it. No distortion of lower symmetry was looked for, except any that an order of spins or orbitals brings, so the crystal may be unstable against one.", "The hull is built from a list of measured and predicted phases of these elements, in the same method. Most of those were relaxed by a learned potential and then loosely by DFT, which in a few left the potential's cell as it was.", "In our tests the cohesive energies of 22 transition metals missed by 0.4 eV per atom on average, and a compound carries its elements' errors in proportion.", "The states at the Fermi level are averaged over about 0.1 eV.", "The formation energy is relative to ω-Zr (lower in r²SCAN than its usual form), fcc Rh, fcc Cu and fcc Al.", "Our list of phases has no other structure of this formula, so none was compared."], "values": {"formation_energy_eV_per_atom": -0.664, "energy_above_hull_meV_per_atom": 61, "cohesive_energy_eV_per_atom": 5.32, "band_gap_eV": 0.0, "states_at_fermi_level_per_eV_per_atom": 0.64, "unenhanced_sommerfeld_coefficient_mJ_per_K2_per_mol_of_atoms": 1.5, "density_g_per_cm3": 7.66, "volume_Å3_per_atom": 15.42, "magnetic_order": "none", "dimensions_of_bonding": 3, "is_polar": false, "nearest_neighbours_Å": {"Cu–Al": 2.72, "Rh–Al": 2.72, "Zr–Rh": 2.72}, "neighbours": {"Zr": "4 Rh at 2.72 Å, 4 Cu at 2.72 Å and 6 Al at 3.14 Å", "Rh": "4 Al at 2.72 Å, 4 Zr at 2.72 Å and 6 Cu at 3.14 Å", "Cu": "4 Al at 2.72 Å, 4 Zr at 2.72 Å and 6 Rh at 3.14 Å", "Al": "4 Rh at 2.72 Å, 4 Cu at 2.72 Å and 6 Zr at 3.14 Å"}, "lowest_mixture_of_other_formulas": [{"formula": "Rh2ZrAl", "space_group": "I4/mmm", "share_of_atoms": 0.46, "formation_energy_eV_per_atom": -1.044, "structure_is_from": "OQMD"}, {"formula": "Zr6Cu16Al7", "space_group": "Fm-3m", "share_of_atoms": 0.31, "formation_energy_eV_per_atom": -0.39, "structure_is_from": "the Materials Project"}, {"formula": "Zr3RhCu2Al3", "space_group": "P-62m", "share_of_atoms": 0.181, "formation_energy_eV_per_atom": -0.641, "structure_is_from": "OQMD"}, {"formula": "Zr14Cu51", "space_group": "P-6", "share_of_atoms": 0.05, "formation_energy_eV_per_atom": -0.176, "structure_is_from": "the Materials Project"}], "energy_above_that_mixture_meV_per_atom": 61}, "structure": {"cell": {"a": 6.272}, "sites": [["Zr", "4a", 0, 0, 0], ["Rh", "4c", 0.25, 0.25, 0.25], ["Cu", "4d", 0.75, 0.75, 0.75], ["Al", "4b", 0.5, 0.5, 0.5]], "relaxed_in": "r²SCAN", "before_relaxation": {"source": "a calculated one from the Open Quantum Materials Database", "space_group": "F-43m", "cell": {"a": 6.314}, "sites": [["Zr", "4a", 0, 0, 0], ["Rh", "4c", 0.25, 0.25, 0.25], ["Cu", "4d", 0.75, 0.75, 0.75], ["Al", "4b", 0.5, 0.5, 0.5]]}}, "notes_on_the_results": {"notes": ["No lower state came from starting with parallel or opposed spins."]}, "run_times": {"relaxation_and_ground_state": ["The learned potential PET-MAD, first guess at the structure, which DFT may not use (4 atoms): 21 s on 4 vCPUs (AMD EPYC).", "r²SCAN single point, 7 runs: from 5 s (4 atoms, 8×8×8 k-mesh, light settings) to 18 s (8 atoms, 256 k-points, spin-polarised, light settings) on 4 vCPUs (AMD EPYC), summing to 68 s.", "r²SCAN relaxation, 2 runs (4 atoms): 9 s (9×9×9 k-mesh, 4 steps) and 15 s (15×15×15 k-mesh, 3 steps) on 4 vCPUs (AMD EPYC).", "r²SCAN single point with band energies (4 atoms, 9×9×9 k-mesh, bands at 132 k-points): 9 s on 4 vCPUs (AMD EPYC).", "Together these used 8.1 vCPU-minutes."]}}